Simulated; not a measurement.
{"formula": "CsKTl2F4", "space_group": "P2/m", "property": "electric field gradients and quadrupole couplings", "method": {"name": "r²SCAN", "program": "dft", "known_error": "In our tests on 74 crystals, 83 quadrupole couplings of various elements lay typically 10% from the measured ones, and within 25% four times in five, though small ones can be far off."}, "notes": ["The gradients are for atoms at rest. Vzz is the tensor's principal value of largest size. A coupling is the size of eQVzz/h, for the isotope's tabulated quadrupole moment Q (Stone, IAEA, INDC(NDS)-0833, 2021). A site's number counts its element's sites in the structure's order.", "Spin–orbit coupling is left out, which can move the gradients at and beside Tl. In our tests it moved some heavy elements' by next to nothing, and Bi's in Bi₂Se₃ by over half.", "We haven't compared a gradient at Tl1 and Tl2 with measurement, so the known error doesn't cover it.", "The remaining notes are on the crystal's structure and ground state.", "Without spin–orbit coupling, the gap in r²SCAN of a halide of Tl or Pb is typically about 10% too narrow.", "With spin–orbit coupling a gap in r²SCAN is usually too narrow, so it needn't be nearer the real one than the gap without."], "caution": "Some of these results are doubtful; see the notes after them.", "values": {"sites": {"Cs": {"Vzz_1e21_V_per_m2": -3.92, "asymmetry": 0.75, "isotope": "133Cs", "quadrupole_coupling_size_MHz": 0.325, "highest_NQR_line_MHz": 0.065}, "K": {"Vzz_1e21_V_per_m2": 0.96, "asymmetry": 0.89, "Vzz_axis": "at 53° to its shortest bond (to F)", "isotope": "39K", "quadrupole_coupling_size_MHz": 1.4, "highest_NQR_line_MHz": 0.788}, "Tl1": {"Vzz_1e21_V_per_m2": -2.99, "asymmetry": 0.9}, "Tl2": {"Vzz_1e21_V_per_m2": 2.65, "asymmetry": 0.67}, "F1": {"Vzz_1e21_V_per_m2": -1.28, "asymmetry": 0.08}, "F2": {"Vzz_1e21_V_per_m2": 1.24, "asymmetry": 0.17}}}, "structure": {"cell": {"a": 6.884, "b": 3.971, "c": 6.93, "beta": 109.28}, "sites": [["Cs", "1a", 0, 0, 0], ["K", "1e", 0.5, 0.5, 0], ["Tl", "1f", 0, 0.5, 0.5], ["Tl", "1g", 0.5, 0, 0.5], ["F", "2m", 0.2648, 0, 0.7533], ["F", "2n", 0.2689, 0.5, 0.2565]], "relaxed_in": "r²SCAN", "starting_structure": "a calculated one from the Alexandria database"}, "ground_state": {"method": "r²SCAN", "program": "dft", "energy_above_hull_meV_per_atom": 55, "magnetic_order": "none"}, "notes_on_the_results": {"notes": ["Where the asymmetry is near 1, Vzz's sign and axis say little."]}, "run_times": {"this_property": ["r²SCAN single point with electric field gradients (8 atoms, 240 k-points): 5 s on 4 vCPUs (AMD EPYC)."]}}